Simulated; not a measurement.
{"what": "the F 1s, Si 2p and O 1s XPS lines at a defect", "defect": "one of the stack's own Si–Si bonds", "passivant": "F", "place": "1.6 Å into the Si from interface 1, Si(001) under SiO₂", "stack": "SiO₂ on Si(001) (model 3)", "series": ["XPS lines: the passivants of one bond (at Si89–Si104, one of the stack's own Si–Si bonds) in a stack of SiO₂ on Si(001) (model 3), by the passivant"], "model": "The clean cell has 208 atoms and is 10.9 × 10.9 Å in the plane. It repeats 18 Å of Si and 12 Å of amorphous SiO₂, with no vacuum. In the plane the Si has r²SCAN's lattice constant (a = 5.444 Å). The film is one small, fully bonded network of about 2.2 g/cm³, which stands in for the glass. The channel's atoms with one, two and three bonds to O number 2, 5 and 2 at interface 1, and 2, 5 and 0 at interface 2. The cell is one of 48 networks that were annealed by switching bonds under a model of springs, with six H atoms on chosen sorts of site. The learned potential PET-MAD relaxed the lowest, and r²SCAN chose among eight for a low energy, a clean gap, a small field in the channel and a usual density. The cell was aged until 47 anneals and pushes with PET-MAD proposed nothing that r²SCAN put 0.01 eV lower. r²SCAN then relaxed its atoms and its period. A real interface has many local structures, and this is only one. The disorder of so small a cell leaves a built-in field of about 0.5 V/nm in the film, in HSE06, which shifts its levels with depth.", "method": "XPS binding energies by ΔSCF in VASP 6.6.1, with plane waves to 420 eV and PAW potentials, in the screened hybrid HSE06, the meta-GGA r²SCAN and the GGA PBEsol, each self-consistent. A binding energy is the total energy with one core electron taken from one atom, less the ground state's, with the atoms held. The valence electrons relax about the hole. The hole is spherical and has no spin, and the other core electrons are frozen, so there are no multiplets, spin–orbit splittings, satellites or widths. The structures were relaxed beforehand in our DFT code's HSE06. The runs have the one k-point (¼, ¼, ¼). The electron leaves the cell, and the hole's periodic images are removed by this study's own solution of Komsa and Pasquarello's model, with the layers' calculated optical permittivities. That leaves a lone hole at its nearest interface, with the thick layer on each side going on for ever, and with any layer of under 8.5 Å between them as it is. No layer has free carriers. The defect has the lowest form that a search found near its site, from starts that were built by rule or proposed by learned potentials. It's named as it was built, and its bonds show what it became. Only a few of the added and near atoms have a hole. Most near ones were picked for a bond to an added atom or for the largest change of their potential in our DFT code, so they aren't typical. Each charge has the spin that a search for lower electronic states found in our DFT code, and keeps it with the hole. Of the charges that stayed at the defect, those given are up to three that HSE06 has lowest as the Fermi level crosses the gap of Si, with the one at its top, and the neutral one of a bare O vacancy. None under −4 was tried, and those over +4 only for some impurities and added protons. The defect's own images are removed by that model too, with static permittivities, and its cell is lined up with the clean stack at the far atoms. The PAW files are F, H, O and Si_GW. VASP's warning from BRMIX comes once, as a charged cell's run starts from neutral atoms' densities, and is harmless there. Where mixing didn't settle, a run went on by direct minimisation, and any error from FEXCP is that first try's.", "known_errors": "Against measurements, this study's HSE06 values (r²SCAN's at metals) were off on average by 0.32 eV (28.4%) in 55 shifts of atoms at interfaces or defects (with the right sign in 50 of the 51 of 0.3 eV or more), 0.33 eV (12.1%) in 16 shifts between layers (with the right sign in 16 of the 16 of 0.3 eV or more) and 0.42 eV (42% of a typical shift of 1 eV) in 38 lines counted from another element's or from a metal's Fermi level. Our marks are 25% with nine right signs in ten for each of the first two groups, and 0.5 eV for the third. By those, the first misses. Without GeO₂'s values, whose miss led us to change Ge's PAW file, the first group was 0.29 eV (26.6%) off, and the first misses. 49 more measured values have no calculated one. A measured peak's assignment to a bonding is itself often inferred, and some were measured on another shell, as Ga's and Ge's 3d. Of the shifts in the first two groups, Si's 36 were 0.20 eV (10.8%) off; O's 12 were 0.50 eV (32.1%) off. As a test of the frozen core, HSE06's shifts between gas molecules were set against all-electron ΔSCF in PySCF: F 1s was, on average over 9 shifts, 0.05 eV (3%) off, mostly too large; Si 2p was, on average over 5 shifts, 0.26 eV (12%) too large; O 1s was, on average over 15 shifts, 0.02 eV (1%) off. In r²SCAN, a cell of twice the area moved six shifts in three clean stacks by up to 0.04 eV (4% of a shift of 1 eV), and a 4 × 4 mesh of k-points by up to 0.01. A shift between two layers includes this model's interface dipole. Its error can only be judged from the band offsets, which have the functional's own error too. In our DFT code's HSE06 its barrier for holes from Si into amorphous SiO₂, as a mean over its interfaces, is 0.69 eV (15%) under the median of 4 laboratories' measurements. Over this study's defects the size checks average 0.02, 0.03 and 0.07 eV at charges 0, ±1 and ±2 (about 9, 3 and 6% of the initial-state changes), though far-reaching forms have none. At ±3 and ±4, where few have one, the correction for the defect's images averages 0.4 eV (25%). No higher charge has one, so those are the least sure. ", "notes": ["With the defect in charge +1, the passivant has left the defect's own atoms, and bonds to Si125; the named bond is still whole, and another has broken.", "With the defect in charge 0, the passivant has left the defect's own atoms, and bonds to Si125; the named bond is still whole, and another has broken.", "With the defect in charge −1, the passivant has left the defect's own atoms, and bonds to Si125; the named bond is still whole, and another has broken.", "An unpaired electron splits the lines of the atoms that it lies on, and the values are of the mean.", "No value is given where the hole pulls an empty level under the filled ones, and draws electrons into it, which sudden photoemission need not do. That is so in HSE06, r²SCAN and PBEsol for F209 in charge +1.", "No value is given where the far atoms' levels don't move as a lone hole would move them, so that its images can't be removed. That is so in PBEsol for Si104 in charge +1 and F209 in charge 0, and in r²SCAN and PBEsol for O200 in charge +1."], "conventions": "A shift is positive where the binding energy is higher, and counts from a layer's mean line in the clean stack: Si 2p from that of the Si and O 1s from that of the amorphous SiO₂. A mean line is that of the layer's regular inner atoms, with their mean initial state and the mean screening of up to three of them. A shift's initial-state part is that of the core's Kohn–Sham level in the ground state, and its final-state part is the rest, which comes from how the hole is screened. Each binding energy is calculated as a difference from the same line in a gas, and put on an absolute scale by the measured F 1s at 694.23 eV in HF (as given in Huang, J. Chem. Theory Comput., 20, 7990, 2024), Si 2p at 107.3 eV in SiH₄ (as given in Ozaki, arXiv:1607.05544, 2016) and O 1s at 539.9 eV in H₂O (as given in Huang, J. Chem. Theory Comput., 20, 7990, 2024). A shift uses no measured value. The valence edge of Si is its bulk's, at the layer's middle in the clean stack, in each functional's own bands, and a crystal's includes spin–orbit coupling. Its distance from this cell's last filled level is our DFT code's, with r²SCAN's for PBEsol. A measurement from the Fermi level is higher by that level's height over the edge. An IAO charge is an atom's charge in our DFT code's intrinsic atomic orbitals, in HSE06, without the hole. Atoms keep their numbers in the clean stack. A depth counts from the plane that divides two layers, which an interface's own atoms can lie on either side of. Both interfaces are Si(001) under SiO₂. Added atoms follow the last. A change is an atom's binding energy with the defect, less its own in the clean stack. Places in Å count from the defect's centre, with z across the layers.", "mean_lines_of_the_clean_stack": [{"line": "Si 2p", "layer": "Si", "inner_atoms": 72, "of_which_a_hole_counts_in_the_mean": 1, "shift_eV": "the zero", "Si 2p binding energy from the valence edge of Si, eV": {"HSE06": 99.15, "r²SCAN": 99.28, "PBEsol": 99.6}, "standard_deviation_of_their_initial_state_shifts_in_PBEsol_eV": 0.08, "slope_of_the_layer's_initial_state_shifts_along_z_in_PBEsol_eV_per_nm": -0.02, "part of the line that is screening by the other layers, in the continuum model, eV": 0.02}, {"line": "Si 2p", "layer": "amorphous SiO₂", "inner_atoms": 17, "of_which_a_hole_counts_in_the_mean": 3, "shift_eV": {"HSE06": 4.18, "r²SCAN": 4.29, "PBEsol": 3.9}, "Si 2p binding energy from the valence edge of Si, eV": {"HSE06": 103.33, "r²SCAN": 103.57, "PBEsol": 103.5}, "standard_deviation_of_their_initial_state_shifts_in_PBEsol_eV": 0.23, "slope_of_the_layer's_initial_state_shifts_along_z_in_PBEsol_eV_per_nm": 0.71, "part of the line that is screening by the other layers, in the continuum model, eV": -0.23}, {"line": "O 1s", "layer": "amorphous SiO₂", "inner_atoms": 27, "of_which_a_hole_counts_in_the_mean": 3, "shift_eV": "the zero", "O 1s binding energy from the valence edge of Si, eV": {"HSE06": 532.31, "r²SCAN": 532.62, "PBEsol": 532.79}, "standard_deviation_of_their_initial_state_shifts_in_PBEsol_eV": 0.16, "slope_of_the_layer's_initial_state_shifts_along_z_in_PBEsol_eV_per_nm": 0.71, "part of the line that is screening by the other layers, in the continuum model, eV": -0.23}], "the_same_atoms_in_the_clean_stack": [{"atom": "Si104", "place": "0.9 Å into the Si from interface 1", "bonds_angstrom": {"O196": 1.639, "O144": 1.647, "Si96": 2.307, "Si89": 2.341}, "iao_charge": 1.03, "Si 2p shift, eV": {"HSE06": 1.67, "r²SCAN": 1.7, "PBEsol": 1.49}, "parts_of_PBEsol's_shift_eV": {"initial_state": 0.8, "final_state": 0.69}}, {"atom": "Si89", "place": "2.4 Å into the Si from interface 1", "bonds_angstrom": {"O107": 1.638, "Si83": 2.319, "Si104": 2.341, "Si86": 2.341}, "iao_charge": 0.47, "Si 2p shift, eV": {"HSE06": 0.52, "r²SCAN": 0.53, "PBEsol": 0.45}, "parts_of_PBEsol's_shift_eV": {"initial_state": 0.08, "final_state": 0.37}}, {"atom": "O200", "place": "1.8 Å into the amorphous SiO₂ from interface 1", "bonds_angstrom": {"Si117": 1.625, "Si105": 1.648}, "bond_angles_degrees": [133], "iao_charge": -0.91, "O 1s shift, eV": {"HSE06": -0.77, "r²SCAN": -0.78, "PBEsol": -0.79}, "parts_of_PBEsol's_shift_eV": {"initial_state": 0.02, "final_state": -0.81}}], "with_the_defect": [{"charge": "+1", "net_spin_moment_mu_B": 0, "Fermi levels at which our DFT code's HSE06 has it lowest of the charges that stayed at the defect, in eV over the valence edge of Si where that layer comes nearest, in a gap of 1.13 eV": [0.0, 0.19], "place": "0.6 Å into the Si from interface 1", "new_bonds_angstrom": {"Si125–F209": 1.6}, "broken_bonds_angstrom": {"Si103–Si125": 3.79}, "atoms_with_a_hole": [{"atom": "F209", "which": "added", "place": "1.4 Å into the amorphous SiO₂ from interface 1", "bonds_angstrom": {"Si125": 1.601}, "iao_charge": -0.54}, {"atom": "Si104", "which": "0.6 Å from the defect's centre", "place": "0.9 Å into the Si from interface 1", "bonds_angstrom": {"O196": 1.636, "O144": 1.644, "Si96": 2.327, "Si89": 2.346}, "iao_charge": 1.05, "Si 2p shift, eV": {"HSE06": 2.22, "r²SCAN": 2.12}, "change_eV": {"HSE06": 0.55, "r²SCAN": 0.41}}, {"atom": "Si89", "which": "2.9 Å from the defect's centre", "place": "2.4 Å into the Si from interface 1", "bonds_angstrom": {"O107": 1.637, "Si83": 2.323, "Si86": 2.341, "Si104": 2.346}, "iao_charge": 0.47, "Si 2p shift, eV": {"HSE06": 0.9, "r²SCAN": 0.85, "PBEsol": 0.67}, "parts_of_PBEsol's_shift_eV": {"initial_state": 0.4, "final_state": 0.27}, "change_eV": {"HSE06": 0.38, "r²SCAN": 0.31, "PBEsol": 0.22}, "parts_of_PBEsol's_change_eV": {"initial_state": 0.33, "final_state": -0.11}}, {"atom": "O200", "which": "5.3 Å from the defect's centre", "place": "1.6 Å into the amorphous SiO₂ from interface 1", "bonds_angstrom": {"Si105": 1.628, "Si117": 1.636}, "bond_angles_degrees": [131], "iao_charge": -0.9, "O 1s shift, eV": {"HSE06": -0.43}, "change_eV": {"HSE06": 0.34}}], "near_atoms_angstrom": {"Si104": [0.19, 0.55, -0.23], "O196": [0.73, -0.3, 1.06], "O144": [-0.87, 1.7, 0.28], "Si96": [-0.85, -0.96, -1.65], "Si131": [1.47, -1.53, 1.83], "Si89": [1.67, 1.54, -1.76], "Si103": [-2.63, -1.77, -0.51], "F209": [-1.87, -2.09, 1.99], "Si101": [-1.92, 2.87, -0.22], "O191": [0.5, -2.84, 1.95], "O174": [-3.22, 0.62, 1.98], "O107": [2.71, 2.58, -1.06], "Si105": [-3.95, -0.59, 1.15], "Si125": [-0.94, -3.29, 2.51], "Si86": [0.39, 2.97, -3.11], "Si83": [3.09, 0.23, -3.05], "Si97": [2.49, 3.69, 0.1], "O152": [-1.63, -4.62, 1.89], "O200": [-4.49, -1.66, 2.25], "O201": [-0.95, -3.29, 4.11], "O198": [-3.42, -2.63, 4.53]}, "PBEsol's initial-state changes of the near atoms' lines, with no hole, eV": {"Si104 2p": 0.51, "O196 1s": 0.41, "O144 1s": 0.4, "Si96 2p": 0.41, "Si131 2p": 0.4, "Si89 2p": 0.33, "Si103 2p": 1.06, "Si101 2p": 0.39, "O191 1s": 0.45, "O174 1s": 0.33, "O107 1s": 0.28, "Si105 2p": 0.45, "Si125 2p": 0.65, "Si86 2p": 0.26, "Si83 2p": 0.27, "Si97 2p": 0.27, "O152 1s": 0.51, "O200 1s": 0.25, "O201 1s": 0.37, "O198 1s": 0.49}}, {"charge": "0", "net_spin_moment_mu_B": 1, "hirshfeld_spins_in_dft's_HSE06": {"Si103": 0.54}, "Fermi levels at which our DFT code's HSE06 has it lowest of the charges that stayed at the defect, in eV over the valence edge of Si where that layer comes nearest, in a gap of 1.13 eV": [0.19, 1.06], "place": "0.5 Å into the Si from interface 1", "new_bonds_angstrom": {"Si125–F209": 1.59}, "broken_bonds_angstrom": {"Si103–Si125": 3.54}, "atoms_with_a_hole": [{"atom": "F209", "which": "added", "place": "1.8 Å into the amorphous SiO₂ from interface 1", "bonds_angstrom": {"Si125": 1.592}, "iao_charge": -0.54, "F 1s binding energy from the valence edge of Si, eV": {"HSE06": 686.1, "r²SCAN": 686.44}}, {"atom": "Si104", "which": "0.6 Å from the defect's centre", "place": "0.9 Å into the Si from interface 1", "bonds_angstrom": {"O196": 1.644, "O144": 1.652, "Si96": 2.32, "Si89": 2.347}, "iao_charge": 1.04, "Si 2p shift, eV": {"HSE06": 1.8, "r²SCAN": 1.83, "PBEsol": 1.6}, "parts_of_PBEsol's_shift_eV": {"initial_state": 0.95, "final_state": 0.65}, "change_eV": {"HSE06": 0.13, "r²SCAN": 0.13, "PBEsol": 0.11}, "parts_of_PBEsol's_change_eV": {"initial_state": 0.14, "final_state": -0.03}}, {"atom": "Si89", "which": "2.9 Å from the defect's centre", "place": "2.4 Å into the Si from interface 1", "bonds_angstrom": {"O107": 1.638, "Si83": 2.325, "Si86": 2.347, "Si104": 2.347}, "iao_charge": 0.47, "Si 2p shift, eV": {"HSE06": 0.57, "r²SCAN": 0.58, "PBEsol": 0.49}, "parts_of_PBEsol's_shift_eV": {"initial_state": 0.13, "final_state": 0.36}, "change_eV": {"HSE06": 0.05, "r²SCAN": 0.05, "PBEsol": 0.04}, "parts_of_PBEsol's_change_eV": {"initial_state": 0.05, "final_state": -0.01}}, {"atom": "O200", "which": "5.3 Å from the defect's centre", "place": "1.6 Å into the amorphous SiO₂ from interface 1", "bonds_angstrom": {"Si117": 1.624, "Si105": 1.642}, "bond_angles_degrees": [132], "iao_charge": -0.9, "O 1s shift, eV": {"HSE06": -0.86, "r²SCAN": -0.87, "PBEsol": -0.87}, "parts_of_PBEsol's_shift_eV": {"initial_state": -0.11, "final_state": -0.76}, "change_eV": {"HSE06": -0.09, "r²SCAN": -0.09, "PBEsol": -0.08}, "parts_of_PBEsol's_change_eV": {"initial_state": -0.13, "final_state": 0.05}}], "near_atoms_angstrom": {"Si104": [0.15, 0.48, -0.4], "O196": [0.7, -0.35, 0.9], "O144": [-0.87, 1.67, 0.13], "Si96": [-0.94, -1.0, -1.81], "Si89": [1.64, 1.47, -1.92], "Si103": [-2.46, -2.07, -0.49], "Si101": [-1.92, 2.84, -0.38], "O191": [0.46, -2.89, 1.84], "F209": [-1.79, -1.95, 2.32], "O174": [-3.19, 0.49, 1.81], "O107": [2.67, 2.53, -1.22], "Si105": [-3.83, -0.8, 0.98], "Si125": [-0.96, -3.3, 2.48], "Si97": [2.45, 3.64, -0.07], "Si86": [0.37, 2.9, -3.28], "Si83": [3.08, 0.16, -3.19], "O152": [-1.73, -4.55, 1.78], "O200": [-4.45, -1.8, 2.13], "O201": [-0.89, -3.52, 4.07], "Si117": [-4.44, -1.72, 3.75], "O198": [-3.4, -2.75, 4.44]}, "PBEsol's initial-state changes of the near atoms' lines, with no hole, eV": {"Si104 2p": 0.14, "O196 1s": 0.08, "O144 1s": 0.05, "Si96 2p": -0.14, "Si89 2p": 0.05, "Si103 2p": -0.18, "Si101 2p": 0.14, "O191 1s": 0.15, "O174 1s": -0.05, "O107 1s": 0.04, "Si105 2p": 0.05, "Si125 2p": 0.33, "Si97 2p": 0.06, "Si86 2p": 0.0, "Si83 2p": 0.02, "O152 1s": 0.3, "O200 1s": -0.13, "O201 1s": -0.03, "Si117 2p": 0.11, "O198 1s": 0.21}}, {"charge": "−1", "net_spin_moment_mu_B": 0, "Fermi levels at which our DFT code's HSE06 has it lowest of the charges that stayed at the defect, in eV over the valence edge of Si where that layer comes nearest, in a gap of 1.13 eV": [1.06, 1.13], "place": "0.4 Å into the Si from interface 1", "new_bonds_angstrom": {"Si125–F209": 1.6}, "broken_bonds_angstrom": {"Si103–Si125": 3.13}, "atoms_with_a_hole": [{"atom": "F209", "which": "added", "place": "2.0 Å into the amorphous SiO₂ from interface 1", "bonds_angstrom": {"Si125": 1.602}, "iao_charge": -0.54, "F 1s binding energy from the valence edge of Si, eV": {"HSE06": 685.2, "r²SCAN": 685.58, "PBEsol": 685.7}}, {"atom": "Si104", "which": "0.7 Å from the defect's centre", "place": "0.9 Å into the Si from interface 1", "bonds_angstrom": {"O196": 1.65, "O144": 1.657, "Si96": 2.315, "Si89": 2.349}, "iao_charge": 1.03, "Si 2p shift, eV": {"HSE06": 1.31, "r²SCAN": 1.37, "PBEsol": 1.21}, "parts_of_PBEsol's_shift_eV": {"initial_state": 0.54, "final_state": 0.67}, "change_eV": {"HSE06": -0.36, "r²SCAN": -0.34, "PBEsol": -0.28}, "parts_of_PBEsol's_change_eV": {"initial_state": -0.26, "final_state": -0.02}}, {"atom": "Si89", "which": "2.9 Å from the defect's centre", "place": "2.4 Å into the Si from interface 1", "bonds_angstrom": {"O107": 1.64, "Si83": 2.325, "Si104": 2.349, "Si86": 2.35}, "iao_charge": 0.47, "Si 2p shift, eV": {"HSE06": 0.2, "r²SCAN": 0.22, "PBEsol": 0.19}, "parts_of_PBEsol's_shift_eV": {"initial_state": -0.17, "final_state": 0.36}, "change_eV": {"HSE06": -0.32, "r²SCAN": -0.31, "PBEsol": -0.26}, "parts_of_PBEsol's_change_eV": {"initial_state": -0.25, "final_state": -0.01}}, {"atom": "O200", "which": "5.2 Å from the defect's centre", "place": "1.6 Å into the amorphous SiO₂ from interface 1", "bonds_angstrom": {"Si117": 1.614, "Si105": 1.663}, "bond_angles_degrees": [133], "iao_charge": -0.91, "O 1s shift, eV": {"HSE06": -1.43, "r²SCAN": -1.4, "PBEsol": -1.33}, "parts_of_PBEsol's_shift_eV": {"initial_state": -0.56, "final_state": -0.77}, "change_eV": {"HSE06": -0.66, "r²SCAN": -0.63, "PBEsol": -0.54}, "parts_of_PBEsol's_change_eV": {"initial_state": -0.58, "final_state": 0.04}}], "near_atoms_angstrom": {"Si104": [0.11, 0.44, -0.48], "O196": [0.69, -0.37, 0.83], "O144": [-0.86, 1.67, 0.06], "Si96": [-1.03, -1.05, -1.84], "Si89": [1.62, 1.45, -1.98], "Si103": [-2.18, -2.33, -0.32], "O191": [0.47, -2.91, 1.82], "F209": [-1.74, -1.89, 2.46], "O174": [-3.17, 0.42, 1.73], "O107": [2.66, 2.5, -1.28], "Si105": [-3.7, -0.91, 0.86], "Si125": [-0.98, -3.3, 2.4], "Si97": [2.45, 3.63, -0.14], "Si86": [0.36, 2.9, -3.34], "Si83": [3.08, 0.15, -3.25], "O200": [-4.4, -1.87, 2.03], "O152": [-1.74, -4.62, 1.82], "O201": [-0.88, -3.58, 4.01], "Si117": [-4.41, -1.78, 3.65], "O198": [-3.41, -2.83, 4.38], "Si137": [-2.08, -3.43, 5.08]}, "PBEsol's initial-state changes of the near atoms' lines, with no hole, eV": {"Si104 2p": -0.26, "O196 1s": -0.29, "O144 1s": -0.31, "Si96 2p": -0.67, "Si89 2p": -0.25, "Si103 2p": -1.38, "O191 1s": -0.31, "O174 1s": -0.52, "O107 1s": -0.24, "Si105 2p": -0.49, "Si125 2p": -0.01, "Si97 2p": -0.18, "Si86 2p": -0.26, "Si83 2p": -0.26, "O200 1s": -0.58, "O152 1s": -0.17, "O201 1s": -0.65, "Si117 2p": -0.27, "O198 1s": -0.18, "Si137 2p": -0.46}}], "agreement_of_the_functionals_on_the_changes": {"margin": 0.1, "all methods": {"on_each_atom's_sign": {"agree": 6, "disagree": 0, "too_close_to_tell": 2}, "on_each_pair's_order": {"agree": 25, "disagree": 0, "too_close_to_tell": 3}}, "r²SCAN against HSE06": {"on_each_atom's_sign": {"agree": 6, "disagree": 0, "too_close_to_tell": 2}, "on_each_pair's_order": {"agree": 25, "disagree": 0, "too_close_to_tell": 3}, "mean_difference": -0.0188, "mean_absolute_difference_as_percent_of_the_mean_size": 10.6, "mean_absolute_difference_in_changes_between_atoms_as_percent_of_their_mean_size": 12.2}, "PBEsol against HSE06": {"on_each_atom's_sign": {"agree": 5, "disagree": 0, "too_close_to_tell": 2}, "on_each_pair's_order": {"agree": 19, "disagree": 0, "too_close_to_tell": 2}, "mean_difference": 0.0114, "mean_absolute_difference_as_percent_of_the_mean_size": 23.1, "mean_absolute_difference_in_changes_between_atoms_as_percent_of_their_mean_size": 24.8}}, "median minutes for one hole on 32 CPUs, with each functional starting from the last one's orbitals": {"PBEsol": 2.4, "r²SCAN": 3.3, "HSE06": 12.2}, "run_times": ["single points of the ground state in VASP, in PBEsol, then r²SCAN, then HSE06, 4 runs (208 to 209 atoms): 1,495 to 2,020 s each on 32 vCPUs (AMD EPYC, Intel Xeon).", "single points with a core hole in VASP, in PBEsol, then r²SCAN, then HSE06, 22 runs (208 to 209 atoms): 722 to 2,329 s each on 32 vCPUs (AMD EPYC, Intel Xeon)."]}